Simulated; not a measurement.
{"formula": "Mg2Ni2RhO6", "space_group": "C2/m", "property": "band gap", "method": {"name": "HSE06, without phonons or spin–orbit coupling", "program": "dft", "known_error": "In our tests on 44 magnetic insulators of 3d metals, HSE06 missed the measured gap, mostly an edge of absorption, by 0.7 eV on average, and was usually too wide."}, "notes": ["An atomic sphere holds only a third to three quarters of a 4d or 5d ion's spin.", "Coordinates of k are in the reciprocal axes of the conventional cell.", "The remaining notes are on the crystal's structure and ground state.", "r²SCAN+U can choose the wrong magnetic order, or give one to a crystal that really has none."], "caution": "Some of these results are doubtful; see the notes after them.", "values": {"band_gap_eV": 0.69, "gap_type": "direct", "valence_top_at": "zone-boundary point k = (0, 1, 0)", "conduction_bottom_at": "zone-boundary point k = (0, 1, 0)", "least_direct_gap_eV": 0.69, "sizes_of_the_largest_moments_within_atomic_spheres_μB": {"Ni": 1.67, "Rh": 0.61}}, "structure": {"cell": {"a": 5.239, "b": 8.764, "c": 5.122, "beta": 110.69}, "sites": [["Mg", "4g", 0, 0.1728, 0], ["Ni", "4h", 0, 0.3408, 0.5], ["Rh", "2c", 0, 0, 0.5], ["O", "4i", 0.23, 0, 0.262], ["O", "8j", 0.2286, 0.1713, 0.7351]], "relaxed_in": "r²SCAN+U (U = 2.4 eV on Ni)", "starting_structure": "a calculated one from the Alexandria database"}, "ground_state": {"method": "r²SCAN+U", "program": "dft", "energy_above_hull_meV_per_atom": 88, "band_gap_eV": 0.0, "magnetic_order": "ferrimagnetic"}, "notes_on_the_results": {"notes": ["Both edges belong to the majority spin.", "HSE06 can hold up moments and open a false gap in a compound of a 4d or 5d metal that is really a metal, as many ruthenates and molybdates are.", "The structure was relaxed as a metal's, since r²SCAN+U leaves it no gap.", "The remaining notes are on the crystal's structure and ground state.", "The crystal comes out as a metal with its U, which suits insulators: a U favours moments, and an order of charges or orbitals that would open a gap can be missed.", "The ground state leaves out spin–orbit coupling, which is strong on Rh, and can change or remove the moments, and with them the order and any gap."]}, "run_times": {"this_property": ["HSE06 single point with band energies, 3 runs (11 atoms, 135 k-points, spin-polarised): from 71 s to 75 s (both of those: bands at 17 k-points) on 16 vCPUs (AMD EPYC), summing to 3.7 min.", "PBEsol+U single point, 2 runs (11 atoms, 3×3×3 k-mesh, spin-polarised): 6 to 7 s each on 4 vCPUs (AMD EPYC).", "PBEsol+U search for the lowest filling of the orbitals (11 atoms, 3×3×3 k-mesh, spin-polarised, light settings): 9 s on 4 vCPUs (AMD EPYC).", "Together these used 60 vCPU-minutes."]}}